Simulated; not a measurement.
{"formula": "Bi2GeS4", "space_group": "R-3m", "property": "lattice thermal conductivity", "of": {"temperature_K": 300}, "method": {"name": "harmonic phonons by finite displacements in r²SCAN+rVV10", "program": "Our DFT code for the forces and phonopy 4.13 for the interpolation, with our own scripts for the force constants and sums", "known_error": "In our tests of r²SCAN, 11 of 136 crystals with a measured structure had an imaginary mode, and in 7 crystals whose lowest mode was at 20i to 73i cm⁻¹, VASP's lay within 9 cm⁻¹ of it."}, "notes": ["Wavevectors q are in the reciprocal axes of the conventional cell.", "The vibrations are calculated without spin–orbit coupling, which can shift them with such heavy atoms.", "The remaining notes are on the crystal's structure and ground state.", "The ground state's two gaps alone don't show whether spin–orbit coupling has inverted the bands.", "Without spin–orbit coupling, the gap in r²SCAN+rVV10 of a compound of Pb, Bi or Po can be far wider than the real one, as it is in PbTe and Bi₂Te₃.", "With spin–orbit coupling a gap in r²SCAN+rVV10 is usually too narrow, unless the bands are inverted, so it needn't be nearer the real one than the gap without."], "caution": "Some of these results are doubtful; see the notes after them.", "values": {"conductivity_W_per_m_K": null}, "structure": {"cell": {"a": 3.959, "c": 37.547}, "sites": [["Bi", "6c", 0, 0, 0.4238], ["Ge", "3a", 0, 0, 0], ["S", "6c", 0, 0, 0.1294], ["S", "6c", 0, 0, 0.2936]], "relaxed_in": "r²SCAN+rVV10", "starting_structure": "a calculated one, made by putting other elements into a structure from the Materials Project or the Crystallography Open Database and relaxing it with the learned potential PET-OMat"}, "ground_state": {"method": "r²SCAN+rVV10", "program": "our DFT code", "energy_above_hull_meV_per_atom": 68, "magnetic_order": "none"}, "notes_on_the_results": {"notes": ["No conductivity was calculated, since the Boltzmann equation needs every phonon to be real.", "There are imaginary modes at 8 of the 8 wavevectors that were calculated. The lowest calculated mode is 73i cm⁻¹ at q = (1/2, 0, 1/2). It has 58% of its kinetic energy on Ge and 38% on S. Ge moves furthest. So the crystal would distort at 0 K, unless zero-point motion prevents it. Heat can make such a structure stable, which harmonic phonons can't show.", "The remaining notes are on the crystal's structure and ground state.", "Another structure of this formula, one built by analogy with a form of PbBi₂S₄, in space group Pnma, lies 9 meV per atom below the crystal."]}, "run_times": {"this_property": ["Our DFT code, r²SCAN+rVV10 single point, 9 runs (7 atoms, 128 k-points): 7 to 28 s each on 4 vCPUs (AMD EPYC), summing to 3.2 min.", "Our DFT code, r²SCAN+rVV10 single point, 46 runs: from 9 s (14 atoms, 64 k-points) to 32 s (28 atoms, 32 k-points) on 16 vCPUs (AMD EPYC), summing to 16 min.", "Our DFT code, r²SCAN DFPT permittivity and Born charges with their ground state (7 atoms, 128 k-points, 1,024-point k-mesh for the density and further k-points of its own for the field's response): 3.9 min on 4 vCPUs (Intel Xeon 6975P-C).", "phonopy, phonon spectrum and thermal properties from given force constants (7 atoms): 2 s on 4 vCPUs (AMD EPYC).", "phonopy, phonon density of states from given force constants (7 atoms): 2 s on 4 vCPUs (AMD EPYC).", "Together these used 4.8 vCPU-hours."]}}